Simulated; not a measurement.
{"formula": "Sr2ZnO3", "space_group": "C2/c", "property": "band gap under pressure", "method": {"name": "r²SCAN, from cells of slightly less and more volume with the shape and atoms relaxed, at 0 K", "program": "dft", "known_error": "In our tests of r²SCAN on nine mostly stiff crystals without moments, the gap's dE/d ln V was on average 1.0 eV from the measured one and its dE/dP 7 meV per GPa, though a soft crystal's error per GPa can be many times that."}, "notes": ["The remaining notes are on the crystal's structure and ground state.", "The gap in r²SCAN is typically 20 to 30% too narrow, by our tests."], "values": {"gap_slope_with_pressure_meV_per_GPa": 37.2, "gap_slope_with_log_volume_eV": -3.16, "least_direct_gap_slope_with_log_volume_eV": -3.16, "hydrostatic_bulk_modulus_GPa": 84.8}, "structure": {"cell": {"a": 5.593, "b": 10.889, "c": 11.909, "beta": 93.98}, "sites": [["Sr", "8f", 0.2325, 0.1045, 0.4255], ["Sr", "8f", 0.231, 0.2086, 0.8482], ["Zn", "8f", 0.2214, 0.4952, 0.3384], ["O", "4e", 0, 0.6065, 0.25], ["O", "4e", 0, 0.9872, 0.25], ["O", "8f", 0.1754, 0.3208, 0.3695], ["O", "8f", 0.2224, 0.0998, 0.0282]], "relaxed_in": "r²SCAN", "starting_structure": "a calculated one from the Alexandria database"}, "ground_state": {"method": "r²SCAN", "program": "dft", "energy_above_hull_meV_per_atom": 10, "band_gap_eV": 3.14, "magnetic_order": "none"}, "notes_on_the_results": {"notes": ["With 2% less and more volume (steps of 0.02 in ln V), and the shape and atoms relaxed, the pressure changes by +1.79 and −1.60 GPa, which is a bulk modulus of 84.8 GPa. Each 1% of volume changes a by 0.70%, b by 0.16% and c by 0.13%, and the angles too.", "The r²SCAN gap changes by +62 meV when squeezed and by −64 meV when stretched, so dE/d ln V is −3.16 eV and dE/dP is 37.2 meV per GPa.", "The gap stays direct, so the least direct gap has nearly the same slope."]}, "run_times": {"this_property": ["r²SCAN relaxation in a fixed cell, 7 runs (24 atoms, 147 k-points): from 23 s (2 steps) to 37 s (4 steps) on 16 vCPUs (AMD EPYC), summing to 3.4 min.", "r²SCAN single point with band energies, 3 runs (24 atoms, 30 k-points): from 10 s to 15 s (both of those: bands at 60 k-points) on 16 vCPUs (AMD EPYC), summing to 37 s.", "Together these used 64 vCPU-minutes."]}}